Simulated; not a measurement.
{"formula": "NbSb3(PO4)6", "space_group": "R3", "property": "dielectric response", "method": {"name": "r²SCAN perturbation theory, at 0 K", "program": "dft", "known_error": "In our tests against measurements, in r²SCAN, electronic permittivities under 5, in transition metals' compounds, were typically 10% off (4 crystals), and static ones under 20 were 4% off (85, mostly measured at room temperature)."}, "notes": ["The indices and the reflectance, at normal incidence, hold well below the gap and above the vibrations, and the polarisability is by Clausius and Mossotti's relation. A single permittivity is a mean over directions, and the single index and the reflectance follow from the mean electronic permittivity. The principal indices are listed lowest first, and the birefringence is their spread.", "Tensors have x along a and y in the plane of a and b, and a Born tensor is that of the atom at its site's listed position, with a row for each direction of the field. An element's sites are numbered in the structure's order.", "The listed frequencies are harmonic, at Γ and transverse, with each degenerate set given once. Stability away from Γ wasn't calculated.", "The static permittivity is for a cell that keeps its shape, so it leaves out any part from a piezoelectric strain.", "The values leave out spin–orbit coupling.", "The remaining notes are on the crystal's structure and ground state.", "The gap in r²SCAN is typically 20 to 30% too narrow, by our tests."], "values": {"static_permittivity": 10.2, "electronic_permittivity": 3.2, "ionic_permittivity": 7.0, "refractive_index": 1.79, "principal_refractive_indices": [1.772, 1.798, 1.798], "birefringence": 0.026, "reflectance_below_the_gap": 0.08, "electronic_polarisability_Å3_per_formula_unit": 47.6, "static_permittivity_tensor": [[10.9, 0, 0], [0, 10.9, 0], [0, 0, 8.91]], "electronic_permittivity_tensor": [[3.23, 0, 0], [0, 3.23, 0], [0, 0, 3.14]], "born_charges_e": [{"site": "Nb", "mean": 6.78, "tensor": [[6.82, 1.29, 0], [-1.29, 6.82, 0], [0, 0, 6.7]]}, {"site": "Sb1", "mean": 5.11, "tensor": [[5.05, 0.67, 0], [-0.67, 5.05, 0], [0, 0, 5.23]]}, {"site": "Sb2", "mean": 5.11, "tensor": [[5.26, 0.2, 0], [-0.2, 5.26, 0], [0, 0, 4.8]]}, {"site": "Sb3", "mean": 5.25, "tensor": [[5.37, 0.1, 0], [-0.1, 5.37, 0], [0, 0, 5.0]]}, {"site": "P1", "mean": 4.29, "tensor": [[4.59, -0.37, 0.12], [0.86, 4.28, -0.46], [-0.69, -1.02, 3.99]]}, {"site": "P2", "mean": 4.15, "tensor": [[3.91, -0.5, -0.36], [0.95, 4.34, -0.44], [-0.59, 0.75, 4.2]]}, {"site": "O1", "mean": -1.88, "tensor": [[-1.13, 0.5, 0.24], [0.39, -3.19, -0.57], [0.32, -0.83, -1.32]]}, {"site": "O2", "mean": -2.34, "tensor": [[-1.53, 1.04, 0.55], [1.18, -3.78, -1.13], [0.88, -1.73, -1.72]]}, {"site": "O3", "mean": -1.95, "tensor": [[-1.41, 0.83, -0.94], [0.41, -2.07, 1.2], [-0.63, 1.22, -2.39]]}, {"site": "O4", "mean": -1.92, "tensor": [[-1.71, 1.03, -0.39], [0.83, -2.65, 0.63], [-0.48, 1.03, -1.4]]}, {"site": "O5", "mean": -1.86, "tensor": [[-2.2, -0.08, -1.18], [-0.22, -1.08, -0.07], [-0.9, -0.01, -2.29]]}, {"site": "O6", "mean": -1.88, "tensor": [[-1.23, -0.6, -0.2], [-0.95, -3.11, -0.87], [-0.53, -1.07, -1.3]]}, {"site": "O7", "mean": -2.23, "tensor": [[-1.36, -0.7, 1.0], [-0.63, -2.56, 1.72], [0.74, 1.28, -2.77]]}, {"site": "O8", "mean": -1.78, "tensor": [[-1.55, -0.31, -0.55], [-0.48, -1.57, -0.68], [-0.57, -0.73, -2.23]]}], "infrared_active_frequencies_cm-1": [78, 85, 103, 111, 117, 132, 143, 149, 156, 156, 172, 178, 181, 187, 208, 213, 215, 224, 237, 251, 262, 272, 286, 286, 309, 317, 344, 352, 369, 381, 388, 406, 428, 429, 432, 434, 445, 452, 533, 535, 556, 560, 569, 576, 592, 593, 612, 623, 649, 659, 924, 935, 949, 969, 978, 995, 1027, 1039, 1046, 1062, 1108, 1121, 1156, 1162, 1186, 1241], "permittivity_that_each_adds": [0.67, 0.14, 0.02, 0.2, 0.03, 0.1, 0.01, 0.06, 0.0, 0.41, 0.04, 0.26, 0.19, 0.22, 0.47, 0.12, 0.01, 0.1, 0.06, 0.95, 0.12, 0.54, 0.08, 0.0, 0.01, 0.16, 0.41, 0.02, 0.01, 0.11, 0.13, 0.02, 0.06, 0.02, 0.0, 0.03, 0.0, 0.01, 0.02, 0.0, 0.0, 0.0, 0.09, 0.0, 0.0, 0.0, 0.04, 0.0, 0.0, 0.0, 0.02, 0.25, 0.18, 0.02, 0.04, 0.25, 0.0, 0.02, 0.01, 0.02, 0.08, 0.05, 0.01, 0.06, 0.01, 0.0], "other_optical_frequencies_cm-1": [], "highest_polar_longitudinal_frequency_cm-1": 1243}, "structure": {"cell": {"a": 8.567, "c": 22.251}, "sites": [["Nb", "3a", 0, 0, -0.0004], ["Sb", "3a", 0, 0, 0.2147], ["Sb", "3a", 0, 0, 0.4988], ["Sb", "3a", 0, 0, 0.7181], ["P", "9b", 0.0528, 0.6769, 0.2777], ["P", "9b", 0.0801, 0.3839, 0.7778], ["O", "9b", 0.0029, 0.1783, 0.7737], ["O", "9b", 0.0306, 0.8177, 0.9551], ["O", "9b", 0.0657, 0.8452, 0.5613], ["O", "9b", 0.0824, 0.8686, 0.2663], ["O", "9b", 0.1583, 0.7005, 0.3369], ["O", "9b", 0.1628, 0.3944, 0.1184], ["O", "9b", 0.1883, 0.4648, 0.7198], ["O", "9b", 0.2131, 0.4462, 0.8322]], "relaxed_in": "r²SCAN", "starting_structure": "a calculated one from the Alexandria database"}, "ground_state": {"method": "r²SCAN", "program": "dft", "energy_above_hull_meV_per_atom": 2, "magnetic_order": "none"}, "notes_on_the_results": {"notes": ["Of the 7.00 that the ions add to the mean permittivity, 0.95 comes from the vibration at 251 cm⁻¹ (kinetic energy 66% O, 15% Nb and 12% Sb) and 0.67 from that at 78 cm⁻¹ (84% O and 10% P). The polar vibrations' mean frequency, weighted by what each adds and taken over inverse squares, is 168 cm⁻¹.", "The lowest optical vibration's kinetic energy is 84% O and 10% P, and the highest one's 61% O and 39% P."]}, "run_times": {"this_property": ["r²SCAN DFPT Γ-point phonons, permittivity and Born charges with their ground state (34 atoms, 50 k-points, further k-points of its own for the field's response): 5.5 min on 16 vCPUs (Intel Xeon)."]}}